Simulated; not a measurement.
{"formula": "Fe2CoRuP2", "space_group": "Pmc2_1", "property": "relaxed structure and formation energy", "method": {"name": "r²SCAN", "program": "dft", "known_error": "On magnetic metals in our tests, it missed measured formation enthalpies by 0.08 eV per atom and volumes by 2% on average. Its competing phases and elements may have used any of our builds. Put on one zero, their energies agreed within 0.13 meV per atom in nine of ten, but about one magnetic run in fifty ended in another state."}, "notes": ["A learned potential took the relaxation's first steps, and DFT finished it. No distortion of lower symmetry was looked for, except any that an order of spins or orbitals brings, so the crystal may be unstable against one.", "The hull is built from a list of measured and predicted phases of these elements, in the same method. Most of those were relaxed by a learned potential and then loosely by DFT, which in a few left the potential's cell as it was.", "In our tests the cohesive energies of 22 transition metals missed by 0.4 eV per atom on average, and a compound carries its elements' errors in proportion.", "The states at the Fermi level are averaged over about 0.1 eV.", "A label such as Fe1 counts that element's sites, in the structure's order.", "Our list of phases has no other structure of this formula, so none was compared.", "r²SCAN puts the magnetic metals Cr, Fe and Co too low in energy beside many of their compounds, so one that has been made can seem unstable, most of all where that element is among its competing phases. In our tests, the formation energies of CoSb, Co₂P, Zr₂Co, HfCo₂, FeGe, FeSi and Cr₃Si lay about 0.1 to 0.2 eV per atom above measured ones, but those of Pt's alloys with Cr or Fe (CrPt₃, FePt, FePt₃ and Fe₃Pt) lay about as far below.", "r²SCAN can give a metal moments that are too large, or that the real one lacks, and can choose the wrong order."], "structure": {"cell": {"a": 3.571, "b": 6.541, "c": 5.8}, "sites": [["Fe", "2a", 0, 0.0784, 0], ["Fe", "2b", 0.5, 0.1816, 0.3361], ["Co", "2a", 0, 0.315, 0.6204], ["Ru", "2b", 0.5, 0.4132, 0.9499], ["P", "2a", 0, 0.3689, 0.2438], ["P", "2b", 0.5, 0.1292, 0.7091]], "relaxed_in": "r²SCAN", "before_relaxation": {"source": "a calculated one from the Open Quantum Materials Database", "space_group": "Pmc2_1", "cell": {"a": 3.625, "b": 6.58, "c": 5.7}, "sites": [["Fe", "2a", 0, 0.0816, 0], ["Fe", "2b", 0.5, 0.1817, 0.3323], ["Co", "2a", 0, 0.3149, 0.6152], ["Ru", "2b", 0.5, 0.4178, 0.9451], ["P", "2a", 0, 0.3622, 0.2309], ["P", "2b", 0.5, 0.1258, 0.7104]]}}, "values": {"formation_energy_eV_per_atom": -0.42, "energy_above_hull_meV_per_atom": 18, "cohesive_energy_eV_per_atom": 4.94, "band_gap_eV": 0.0, "states_at_fermi_level_per_eV_per_atom": 0.54, "unenhanced_sommerfeld_coefficient_mJ_per_K2_per_mol_of_atoms": 1.27, "density_g_per_cm3": 8.18, "volume_Å3_per_atom": 11.29, "magnetic_order": "ferromagnetic", "kind_of_order_is_decided_in_this_method": true, "net_moment_μB_per_formula_unit": 4.26, "dimensions_of_bonding": 3, "is_polar": true, "nearest_neighbours_Å": {"Fe–P": 2.16, "Co–P": 2.19, "Ru–P": 2.32}, "neighbours": {"Fe1": "5 P (1 at 2.37, 2 at 2.48 and 2 at 2.55 Å), 4 Fe (2 at 2.64 and 2 at 2.73 Å), 2 Co at 2.67 and 2.69 Å and 2 Ru at 2.84 Å [1 more P at 3.28 Å]", "Fe2": "4 P (1 at 2.16, 1 at 2.19 and 2 at 2.23 Å), 2 Co at 2.58 Å, 4 Fe (2 at 2.64 and 2 at 2.73 Å) and 2 Ru at 2.70 and 2.73 Å [FeP₄ tetrahedron, angles 101 to 116°]", "Co": "4 P (1 at 2.19, 1 at 2.21 and 2 at 2.22 Å), 4 Fe (2 at 2.58, 1 at 2.67 and 1 at 2.69 Å) and 4 Ru (2 at 2.69 and 2 at 2.71 Å) [CoP₄ tetrahedron, angles 100 to 116°]", "Ru": "5 P (1 at 2.32, 2 at 2.49 and 2 at 2.58 Å), 4 Co (2 at 2.69 and 2 at 2.71 Å), 4 Fe (1 at 2.70, 1 at 2.73 and 2 at 2.84 Å) and 2 Ru at 3.11 Å [1 more P at 3.35 Å]", "P1": "2 Co at 2.19 and 2.21 Å, 3 Fe (2 at 2.23 and 1 at 2.37 Å) and 4 Ru (2 at 2.49 and 2 at 2.58 Å)", "P2": "6 Fe (2 at 2.16 to 2.19 and 4 at 2.48 to 2.55 Å), 2 Co at 2.22 Å and 1 Ru at 2.32 Å"}, "shortest_distances_of_other_pairs_Å": {"Co–Co": 3.57}, "lowest_mixture_of_other_formulas": [{"formula": "FeCoP", "space_group": "Pnma", "share_of_atoms": 0.348, "formation_energy_eV_per_atom": -0.432, "structure_is_from": "the Materials Project"}, {"formula": "RuP", "space_group": "Pnma", "share_of_atoms": 0.333, "formation_energy_eV_per_atom": -0.631, "structure_is_from": "the Materials Project"}, {"formula": "Fe3P", "space_group": "I-4", "share_of_atoms": 0.203, "formation_energy_eV_per_atom": -0.264, "structure_is_from": "the Materials Project"}, {"formula": "Fe9Co7", "space_group": "Pm-3m", "share_of_atoms": 0.116, "formation_energy_eV_per_atom": -0.205, "structure_is_from": "the Materials Project"}], "energy_above_that_mixture_meV_per_atom": 18}, "notes_on_the_results": {"notes": ["Through its 5 P, Fe1 shares edges with 8 Fe, 2 Co and 2 Ru, and corners with 6 Fe (Fe–P–Fe 134 to 139°), 6 Co and 4 Ru. Through its 4 P, Fe2 shares edges with 4 Fe, 2 Co and 2 Ru, and corners with 6 Fe (Fe–P–Fe 106 to 134°), 4 Co and 6 Ru. Through its 4 P, Co shares edges with 4 Fe and 4 Ru, and corners with 10 Fe, 4 Co (Co–P–Co 107 to 118°) and 2 Ru. Through its 5 P, Ru shares edges with 4 Fe, 4 Co and 4 Ru, and corners with 10 Fe, 2 Co and 4 Ru (Ru–P–Ru 139°).", "The formation energy is relative to ferromagnetic bcc Fe, ferromagnetic fcc Co (lower in r²SCAN than its usual form), hcp Ru and black P (measured enthalpies usually start from red P or else from white P, which lies higher)."]}, "run_times": {"relaxation_and_ground_state": ["The learned potential PET-OMat, first guess at the structure, which DFT may not use (12 atoms): 13 s on 4 vCPUs (Intel Xeon).", "r²SCAN single point (12 atoms, 72 k-points, spin-polarised): 25 s on 4 vCPUs (AMD EPYC).", "r²SCAN single point, 6 runs (spin-polarised): from 18 s (12 atoms, 320 k-points, light settings) to 51 s (24 atoms, 160 k-points, light settings) on 16 vCPUs (AMD EPYC), summing to 2.9 min.", "r²SCAN relaxation (12 atoms, 280 k-points, spin-polarised, 10 steps): 52 s on 16 vCPUs (AMD EPYC).", "r²SCAN single point, 5 runs (12 atoms, 320 k-points, light settings): from 19 s to 49 s (spin-polarised) on 4 vCPUs (AMD EPYC), summing to 3.2 min.", "r²SCAN single point, 28 runs (spin-polarised): from 16 s to 82 s (both of those: 24 atoms, 160 k-points, light settings) on 16 vCPUs (AMD EPYC), summing to 16 min.", "r²SCAN single point, 2 runs (12 atoms, 320 k-points, spin-polarised, light settings): 59 to 90 s each on 16 vCPUs (AMD EPYC).", "r²SCAN relaxation, 5 runs (spin-polarised): from 26 s (12 atoms, 280 k-points, 3 steps) to 79 s (24 atoms, 160 k-points, 7 steps) on 16 vCPUs (AMD EPYC), summing to 4.0 min.", "r²SCAN single point with band energies (12 atoms, 672 k-points, bands at 282 k-points, spin-polarised): 56 s on 16 vCPUs (AMD EPYC).", "Together these used 7.6 vCPU-hours."]}}